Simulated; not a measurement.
{"material": "Au₃In with Pd on 2 of 18 Au sites and Al on 2 of 6 In sites", "family": "alloyed compounds of solder joints and wire bonds", "design": {"compound": "Au3In", "pad_additive": "Pd", "pad_percent": 10, "solder_additive": "Al", "solder_percent": 30}, "formula": "Au8PdIn2Al", "started_from": "a measured structure of the plain compound (Zeitschrift für Metallkunde 50, 442, 1959; Crystallography Open Database 1510500)", "space_group_of_that_start": "Pmmn", "method": "r²SCAN, at 0 K, with the cell and atoms relaxed and without spin–orbit coupling", "check_against_measurements": {"summary": "For plain compounds the change of volume passed its check against diffraction, where differences between two missed by 1.6 percentage points (root mean square, 106 crystals), or 2.1 for those of Fe and Co (19). So did an additive's effect on it in alloys without Fe or Co, missing by 0.8 in 10 series. The heat was compared with calorimetry on 52 crystals, and on 11 additions, whose effects it missed by 3.7 kJ for each mole of atoms, against a bar of 2.5, and the energy above rivals is unchecked.", "properties": {"change of volume": {"bar": "missed, with an error in an additive's effect of 1.01 percentage points in alloys with Fe or Co, the only ones that missed, against a bar of 1 and 1.7 for predicting no change", "least_change_taken_as_resolved": "2.2 percentage points"}, "heat of reaction": {"bar": "missed, with an error in a change of 11 kJ for each mole of atoms, against a bar of 8 and 27 for predicting no change", "least_change_taken_as_resolved": "11.1 kJ/mol of atoms"}}}, "warnings": "The compound is in the lowest of the ordered structures that were tried, which isn't always the one that is known, and it may form only when hot or under pressure. Most measured compounds of Cu, Ni, Fe and Co give out more heat than is calculated, so a positive heat needn't mean that one doesn't form. The rivals are the elements and a list of binary compounds, calculated in the same way, with no solid solutions or ternary compounds. Phonons aren't tested.", "volume_change_on_forming_from_the_solid_elements_percent": -4.16, "heat_of_formation_kJ_per_mole_of_atoms": -21.31, "energy_above_its_rivals_kJ_per_mole_of_atoms": 2.89, "rivals_lowest_mixture_by_shares_of_the_atoms": {"Au": 0.111, "Au10In3": 0.722, "PdAl": 0.167}, "largest_move_of_an_atom_on_relaxing_angstrom": 0.8, "largest_strain_of_the_cells_shape_percent": 4.0, "passes_the_test_of_stability": false, "test_of_stability": "On relaxing, no atom moves by over 0.6 Å and the cell's shape strains by at most 12%. The crystal also lies at most 5 kJ for each mole of atoms above its rivals, or, if the compound without additives already lies above its own rivals, at most 5 kJ more than that.", "volume_cubic_angstrom_per_atom": 17.865, "density_g_per_cm3": 15.018, "structure_before_relaxing": {"cell_angstrom": [[7.001, 0.0, 0.0], [3.203, 6.8116, 0.0], [0.5949, 1.4539, 8.9877]], "symbols": ["Au", "Au", "Au", "Au", "Au", "Au", "Al", "Al", "Au", "Au", "Au", "Au", "Pd", "Au", "In", "In", "Au", "Au", "Au", "Au", "Au", "Pd", "In", "In"], "fractional_positions": [[0.88667, 0.80667, 0.94333], [0.11333, 0.19333, 0.05667], [0.30533, 0.47233, 0.02767], [0.36133, 0.19433, 0.30567], [0.472, 0.139, 0.861], [0.528, 0.861, 0.139], [0.72, 0.14, 0.11], [0.28, 0.86, 0.89], [0.55333, 0.47333, 0.27667], [0.78, 0.86, 0.39], [0.972, 0.139, 0.361], [0.028, 0.861, 0.639], [0.13867, 0.80567, 0.19433], [0.19467, 0.52767, 0.47233], [0.38667, 0.80667, 0.44333], [0.94667, 0.52667, 0.22333], [0.22, 0.14, 0.61], [0.44667, 0.52667, 0.72333], [0.63867, 0.80567, 0.69433], [0.69467, 0.52767, 0.97233], [0.80533, 0.47233, 0.52767], [0.86133, 0.19433, 0.80567], [0.05333, 0.47333, 0.77667], [0.61333, 0.19333, 0.55667]]}, "structure_after_relaxing": {"cell_angstrom": [[7.0863, -0.1312, 0.1692], [3.1165, 6.8329, 0.0148], [0.7959, 1.3761, 8.7876]], "symbols": ["Au", "Au", "Au", "Au", "Au", "Au", "Al", "Al", "Au", "Au", "Au", "Au", "Pd", "Au", "In", "In", "Au", "Au", "Au", "Au", "Au", "Pd", "In", "In"], "fractional_positions": [[0.88278, 0.82649, 0.96138], [0.11722, 0.17351, 0.03862], [0.28126, 0.53128, 0.02889], [0.38918, 0.17065, 0.25302], [0.52037, 0.17597, 0.91947], [0.47963, 0.82403, 0.08053], [0.77054, 0.1161, 0.13848], [0.22946, 0.8839, 0.86152], [0.56738, 0.44257, 0.28143], [0.74061, 0.8843, 0.40638], [0.97734, 0.15136, 0.36698], [0.02266, 0.84864, 0.63302], [0.09698, 0.81986, 0.2142], [0.20069, 0.50743, 0.46573], [0.38316, 0.80047, 0.41387], [0.93256, 0.53657, 0.22207], [0.25939, 0.1157, 0.59362], [0.43262, 0.55743, 0.71857], [0.61082, 0.82935, 0.74698], [0.71874, 0.46872, 0.97111], [0.79931, 0.49257, 0.53427], [0.90302, 0.18014, 0.7858], [0.06744, 0.46343, 0.77793], [0.61684, 0.19953, 0.58613]]}, "additives_sites": "One ordered arrangement, the lowest that the learned potential PET-MAD found on relaxing candidates. It also gave the starting volume.", "run_times": ["search of arrangements with the learned potential PET-MAD (24 atoms): 77 s on 16 vCPUs (AMD EPYC).", "r²SCAN relaxation of the cell (24 atoms): 1,285 s on 16 vCPUs (Intel Xeon).", "r²SCAN relaxation of the cell (24 atoms): 585 s on 60 vCPUs (Intel Xeon).", "r²SCAN bands in the DFT code (24 atoms): 65 s on 60 vCPUs (Intel Xeon)."]}